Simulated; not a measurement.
{"series": "A free film of a compound in the phase polar orthorhombic (Pca2₁) with (100) faces, 8 layers of cations thick, at its crystal's own lattice, with 2 × (O replaced by 2 F) on each face of the cell", "what_changes": "the compound", "about": "These values are gathered from the members' own records, and the series may have further members that aren't given here. A pair of members is compared in the methods that have both. The methods disagree on it if two put it in opposite orders, each by more than any stated margin, and it's otherwise too close to tell if one is within that margin. Signs are counted likewise. A percentage is null where the mean size is within the margin. Agreement between methods doesn't show that they're right.", "quantities": [{"quantity": "the mean surface energy of its two faces, against free HF and H2O at 0 K, in J/m²", "methods_and_checks": ["Single points, in VASP unless another code is named, on r²SCAN+rVV10 structures that the learned potential PET-MAD searched, at 0 K with static nuclei. One-shot HSE06 is HSE06's energy and levels on r²SCAN+rVV10's orbitals, without self-consistency. It hasn't been checked against measurements. A search with twice the effort, from another seed, found a lower form, by over 0.02 J/m², in 3 of 34 films with an ending or moved ions that keep their phase. The largest gain was 0.09 J/m², or 8% of their mean surface energy. The records give the forms so found, but a film with no such start may have missed as much."], "members": [{"member": "HfO2", "r²SCAN+rVV10": -1.081, "r²SCAN": -1.236, "PBEsol": -1.017, "LDA": -1.148, "one-shot HSE06": -1.077, "HSE06": -1.081}, {"member": "ZrO2", "r²SCAN+rVV10": -1.099, "r²SCAN": -1.24, "PBEsol": -1.037, "LDA": -1.163, "one-shot HSE06": -1.101, "HSE06": -1.108}, {"member": "Hf0.5Zr0.5O2", "r²SCAN+rVV10": -1.089, "r²SCAN": -1.238, "PBEsol": -1.026, "LDA": -1.152, "one-shot HSE06": -1.089, "HSE06": -1.094}], "agreement": {"margin": 0.02, "all methods": {"on_each_member's_sign": {"agree": 3, "disagree": 0}, "on_each_pair's_order": {"agree": 0, "disagree": 0, "too_close_to_tell": 3}}, "r²SCAN against r²SCAN+rVV10": {"on_each_member's_sign": {"agree": 3, "disagree": 0}, "on_each_pair's_order": {"agree": 0, "disagree": 0, "too_close_to_tell": 3}, "mean_difference": -0.148, "mean_absolute_difference_as_percent_of_the_mean_size": 13.6, "mean_absolute_difference_in_changes_between_members_as_percent_of_their_mean_size": null}, "PBEsol against r²SCAN+rVV10": {"on_each_member's_sign": {"agree": 3, "disagree": 0}, "on_each_pair's_order": {"agree": 0, "disagree": 0, "too_close_to_tell": 3}, "mean_difference": 0.063, "mean_absolute_difference_as_percent_of_the_mean_size": 5.8, "mean_absolute_difference_in_changes_between_members_as_percent_of_their_mean_size": null}, "LDA against r²SCAN+rVV10": {"on_each_member's_sign": {"agree": 3, "disagree": 0}, "on_each_pair's_order": {"agree": 0, "disagree": 0, "too_close_to_tell": 3}, "mean_difference": -0.0647, "mean_absolute_difference_as_percent_of_the_mean_size": 5.9, "mean_absolute_difference_in_changes_between_members_as_percent_of_their_mean_size": null}, "one-shot HSE06 against r²SCAN+rVV10": {"on_each_member's_sign": {"agree": 3, "disagree": 0}, "on_each_pair's_order": {"agree": 0, "disagree": 0, "too_close_to_tell": 3}, "mean_difference": 0.000667, "mean_absolute_difference_as_percent_of_the_mean_size": 0.2, "mean_absolute_difference_in_changes_between_members_as_percent_of_their_mean_size": null}, "HSE06 against r²SCAN+rVV10": {"on_each_member's_sign": {"agree": 3, "disagree": 0}, "on_each_pair's_order": {"agree": 0, "disagree": 0, "too_close_to_tell": 3}, "mean_difference": -0.00467, "mean_absolute_difference_as_percent_of_the_mean_size": 0.4, "mean_absolute_difference_in_changes_between_members_as_percent_of_their_mean_size": null}}}, {"quantity": "the film's energy over the compound's usual crystal, against free HF and H2O at 0 K, in meV per cation", "methods_and_checks": ["Single points, in VASP unless another code is named, on r²SCAN+rVV10 structures that the learned potential PET-MAD searched, at 0 K with static nuclei. One-shot HSE06 is HSE06's energy and levels on r²SCAN+rVV10's orbitals, without self-consistency. It hasn't been checked against measurements. A search with twice the effort, from another seed, found a lower form, by over 0.02 J/m², in 3 of 34 films with an ending or moved ions that keep their phase. The largest gain was 0.09 J/m², or 8% of their mean surface energy. The records give the forms so found, but a film with no such start may have missed as much."], "members": [{"member": "HfO2", "r²SCAN+rVV10": -168.2, "r²SCAN": -182.0, "PBEsol": -140.4, "LDA": -177.7, "one-shot HSE06": -140.4, "HSE06": -140.6}, {"member": "ZrO2", "r²SCAN+rVV10": -185.9, "r²SCAN": -199.0, "PBEsol": -156.0, "LDA": -193.5, "one-shot HSE06": -158.8, "HSE06": -159.8}, {"member": "Hf0.5Zr0.5O2", "r²SCAN+rVV10": -178.0, "r²SCAN": -191.7, "PBEsol": -148.9, "LDA": -185.9, "one-shot HSE06": -150.6, "HSE06": -151.2}], "agreement": {"margin": 3.0, "all methods": {"on_each_member's_sign": {"agree": 3, "disagree": 0}, "on_each_pair's_order": {"agree": 3, "disagree": 0}}, "r²SCAN against r²SCAN+rVV10": {"on_each_member's_sign": {"agree": 3, "disagree": 0}, "on_each_pair's_order": {"agree": 3, "disagree": 0}, "mean_difference": -13.5, "mean_absolute_difference_as_percent_of_the_mean_size": 7.6, "mean_absolute_difference_in_changes_between_members_as_percent_of_their_mean_size": 4.0}, "PBEsol against r²SCAN+rVV10": {"on_each_member's_sign": {"agree": 3, "disagree": 0}, "on_each_pair's_order": {"agree": 3, "disagree": 0}, "mean_difference": 28.9, "mean_absolute_difference_as_percent_of_the_mean_size": 16.3, "mean_absolute_difference_in_changes_between_members_as_percent_of_their_mean_size": 11.9}, "LDA against r²SCAN+rVV10": {"on_each_member's_sign": {"agree": 3, "disagree": 0}, "on_each_pair's_order": {"agree": 3, "disagree": 0}, "mean_difference": -8.33, "mean_absolute_difference_as_percent_of_the_mean_size": 4.7, "mean_absolute_difference_in_changes_between_members_as_percent_of_their_mean_size": 10.7}, "one-shot HSE06 against r²SCAN+rVV10": {"on_each_member's_sign": {"agree": 3, "disagree": 0}, "on_each_pair's_order": {"agree": 3, "disagree": 0}, "mean_difference": 27.4, "mean_absolute_difference_as_percent_of_the_mean_size": 15.5, "mean_absolute_difference_in_changes_between_members_as_percent_of_their_mean_size": 4.0}, "HSE06 against r²SCAN+rVV10": {"on_each_member's_sign": {"agree": 3, "disagree": 0}, "on_each_pair's_order": {"agree": 3, "disagree": 0}, "mean_difference": 26.8, "mean_absolute_difference_as_percent_of_the_mean_size": 15.1, "mean_absolute_difference_in_changes_between_members_as_percent_of_their_mean_size": 8.5}}}, {"quantity": "the film's gap, in eV", "methods_and_checks": ["Single points, in VASP unless another code is named, on r²SCAN+rVV10 structures that the learned potential PET-MAD searched, at 0 K with static nuclei. One-shot HSE06 is HSE06's energy and levels on r²SCAN+rVV10's orbitals, without self-consistency. The crystals' ionisation energies in HSE06, one-shot or self-consistent, against 9 from photoemission on oxides and GaN: 7% off on average (our mark is 10%), and 3 are too large in size; the changes between them are 71% off (mark 50%), and 24 of 27 go the right way. This missed our marks. A search with twice the effort, from another seed, found a lower form, by over 0.02 J/m², in 3 of 34 films with an ending or moved ions that keep their phase. The largest gain was 0.09 J/m², or 8% of their mean surface energy. The records give the forms so found, but a film with no such start may have missed as much. One-shot gaps are wider than self-consistent ones by 10% in TiO2, 32% in CeO2, and within 5% of them in our other compounds that had both."], "members": [{"member": "HfO2", "r²SCAN+rVV10": 5.04, "one-shot HSE06": 6.3, "HSE06": 6.21}, {"member": "ZrO2", "r²SCAN+rVV10": 4.48, "one-shot HSE06": 5.71, "HSE06": 5.61}, {"member": "Hf0.5Zr0.5O2", "r²SCAN+rVV10": 4.44, "one-shot HSE06": 5.67, "HSE06": 5.58}], "agreement": {"margin": 0.05, "all methods": {"on_each_member's_sign": {"agree": 3, "disagree": 0}, "on_each_pair's_order": {"agree": 2, "disagree": 0, "too_close_to_tell": 1}}, "one-shot HSE06 against r²SCAN+rVV10": {"on_each_member's_sign": {"agree": 3, "disagree": 0}, "on_each_pair's_order": {"agree": 2, "disagree": 0, "too_close_to_tell": 1}, "mean_difference": 1.24, "mean_absolute_difference_as_percent_of_the_mean_size": 26.6, "mean_absolute_difference_in_changes_between_members_as_percent_of_their_mean_size": 5.0}, "HSE06 against r²SCAN+rVV10": {"on_each_member's_sign": {"agree": 3, "disagree": 0}, "on_each_pair's_order": {"agree": 2, "disagree": 0, "too_close_to_tell": 1}, "mean_difference": 1.15, "mean_absolute_difference_as_percent_of_the_mean_size": 24.6, "mean_absolute_difference_in_changes_between_members_as_percent_of_their_mean_size": 6.7}}}, {"quantity": "the crystal's ionisation energy through the film's faces, as their mean, in eV", "methods_and_checks": ["Single points, in VASP unless another code is named, on r²SCAN+rVV10 structures that the learned potential PET-MAD searched, at 0 K with static nuclei. One-shot HSE06 is HSE06's energy and levels on r²SCAN+rVV10's orbitals, without self-consistency. The crystals' ionisation energies in HSE06, one-shot or self-consistent, against 9 from photoemission on oxides and GaN: 7% off on average (our mark is 10%), and 3 are too large in size; the changes between them are 71% off (mark 50%), and 24 of 27 go the right way. This missed our marks. A search with twice the effort, from another seed, found a lower form, by over 0.02 J/m², in 3 of 34 films with an ending or moved ions that keep their phase. The largest gain was 0.09 J/m², or 8% of their mean surface energy. The records give the forms so found, but a film with no such start may have missed as much. One-shot gaps are wider than self-consistent ones by 10% in TiO2, 32% in CeO2, and within 5% of them in our other compounds that had both."], "members": [{"member": "HfO2", "r²SCAN+rVV10": 9.46, "one-shot HSE06": 10.22, "HSE06": 10.34}, {"member": "ZrO2", "r²SCAN+rVV10": 9.38, "one-shot HSE06": 10.13, "HSE06": 10.26}, {"member": "Hf0.5Zr0.5O2", "r²SCAN+rVV10": 9.41, "one-shot HSE06": 10.16, "HSE06": 10.28}], "agreement": {"margin": 0.05, "all methods": {"on_each_member's_sign": {"agree": 3, "disagree": 0}, "on_each_pair's_order": {"agree": 1, "disagree": 0, "too_close_to_tell": 2}}, "one-shot HSE06 against r²SCAN+rVV10": {"on_each_member's_sign": {"agree": 3, "disagree": 0}, "on_each_pair's_order": {"agree": 1, "disagree": 0, "too_close_to_tell": 2}, "mean_difference": 0.753, "mean_absolute_difference_as_percent_of_the_mean_size": 8.0, "mean_absolute_difference_in_changes_between_members_as_percent_of_their_mean_size": 12.5}, "HSE06 against r²SCAN+rVV10": {"on_each_member's_sign": {"agree": 3, "disagree": 0}, "on_each_pair's_order": {"agree": 1, "disagree": 0, "too_close_to_tell": 2}, "mean_difference": 0.877, "mean_absolute_difference_as_percent_of_the_mean_size": 9.3, "mean_absolute_difference_in_changes_between_members_as_percent_of_their_mean_size": 12.5}}}, {"quantity": "the energy of the change from the bare film, against free HF and H2O at 0 K, in eV for each (O replaced by 2 F)", "methods_and_checks": ["Single points, in VASP unless another code is named, on r²SCAN+rVV10 structures that the learned potential PET-MAD searched, at 0 K with static nuclei. One-shot HSE06 is HSE06's energy and levels on r²SCAN+rVV10's orbitals, without self-consistency. It hasn't been checked against measurements. A search with twice the effort, from another seed, found a lower form, by over 0.02 J/m², in 3 of 34 films with an ending or moved ions that keep their phase. The largest gain was 0.09 J/m², or 8% of their mean surface energy. The records give the forms so found, but a film with no such start may have missed as much."], "members": [{"member": "HfO2", "r²SCAN+rVV10": -2.424, "r²SCAN": -2.322, "PBEsol": -2.093, "LDA": -2.415, "one-shot HSE06": -2.063, "HSE06": -2.061}, {"member": "ZrO2", "r²SCAN+rVV10": -2.308, "r²SCAN": -2.21, "PBEsol": -2.008, "LDA": -2.336, "one-shot HSE06": -1.992, "HSE06": -1.998}, {"member": "Hf0.5Zr0.5O2", "r²SCAN+rVV10": -2.365, "r²SCAN": -2.266, "PBEsol": -2.05, "LDA": -2.372, "one-shot HSE06": -2.027, "HSE06": -2.029}], "agreement": {"margin": 0.03, "all methods": {"on_each_member's_sign": {"agree": 3, "disagree": 0}, "on_each_pair's_order": {"agree": 3, "disagree": 0}}, "r²SCAN against r²SCAN+rVV10": {"on_each_member's_sign": {"agree": 3, "disagree": 0}, "on_each_pair's_order": {"agree": 3, "disagree": 0}, "mean_difference": 0.0997, "mean_absolute_difference_as_percent_of_the_mean_size": 4.2, "mean_absolute_difference_in_changes_between_members_as_percent_of_their_mean_size": 3.4}, "PBEsol against r²SCAN+rVV10": {"on_each_member's_sign": {"agree": 3, "disagree": 0}, "on_each_pair's_order": {"agree": 3, "disagree": 0}, "mean_difference": 0.315, "mean_absolute_difference_as_percent_of_the_mean_size": 13.3, "mean_absolute_difference_in_changes_between_members_as_percent_of_their_mean_size": 26.7}, "LDA against r²SCAN+rVV10": {"on_each_member's_sign": {"agree": 3, "disagree": 0}, "on_each_pair's_order": {"agree": 3, "disagree": 0}, "mean_difference": -0.00867, "mean_absolute_difference_as_percent_of_the_mean_size": 0.6, "mean_absolute_difference_in_changes_between_members_as_percent_of_their_mean_size": 31.9}, "one-shot HSE06 against r²SCAN+rVV10": {"on_each_member's_sign": {"agree": 3, "disagree": 0}, "on_each_pair's_order": {"agree": 3, "disagree": 0}, "mean_difference": 0.338, "mean_absolute_difference_as_percent_of_the_mean_size": 14.3, "mean_absolute_difference_in_changes_between_members_as_percent_of_their_mean_size": 38.8}, "HSE06 against r²SCAN+rVV10": {"on_each_member's_sign": {"agree": 3, "disagree": 0}, "on_each_pair's_order": {"agree": 3, "disagree": 0}, "mean_difference": 0.336, "mean_absolute_difference_as_percent_of_the_mean_size": 14.2, "mean_absolute_difference_in_changes_between_members_as_percent_of_their_mean_size": 45.7}}}, {"quantity": "the mean surface stress, in N/m", "methods_and_checks": ["Single points, in VASP unless another code is named, on r²SCAN+rVV10 structures that the learned potential PET-MAD searched, at 0 K with static nuclei. One-shot HSE06 is HSE06's energy and levels on r²SCAN+rVV10's orbitals, without self-consistency. It hasn't been checked against measurements. A search with twice the effort, from another seed, found a lower form, by over 0.02 J/m², in 3 of 34 films with an ending or moved ions that keep their phase. The largest gain was 0.09 J/m², or 8% of their mean surface energy. The records give the forms so found, but a film with no such start may have missed as much."], "members": [{"member": "HfO2", "r²SCAN+rVV10": -0.08}, {"member": "ZrO2", "r²SCAN+rVV10": -0.09}, {"member": "Hf0.5Zr0.5O2", "r²SCAN+rVV10": -0.03}]}, {"quantity": "the polar shift in the film's middle, as a percentage of the crystal's", "methods_and_checks": ["Single points, in VASP unless another code is named, on r²SCAN+rVV10 structures that the learned potential PET-MAD searched, at 0 K with static nuclei. One-shot HSE06 is HSE06's energy and levels on r²SCAN+rVV10's orbitals, without self-consistency. It hasn't been checked against measurements. A search with twice the effort, from another seed, found a lower form, by over 0.02 J/m², in 3 of 34 films with an ending or moved ions that keep their phase. The largest gain was 0.09 J/m², or 8% of their mean surface energy. The records give the forms so found, but a film with no such start may have missed as much."], "members": [{"member": "HfO2", "r²SCAN+rVV10": 101.0}, {"member": "ZrO2", "r²SCAN+rVV10": 101.0}, {"member": "Hf0.5Zr0.5O2", "r²SCAN+rVV10": 100.0}]}]}